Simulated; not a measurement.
{"formula": "NbMn4Rh", "space_group": "F-43m", "property": "a calculation that gave no result", "of": {"calculation": "magnetocrystalline anisotropy", "settings": {"functional": "r2SCAN", "self-consistent": false}}, "method": {"name": "magnetocrystalline anisotropy, for the crystal as relaxed in r²SCAN", "program": "dft"}, "notes": ["The remaining notes are on the crystal's structure and ground state.", "r²SCAN can give a metal moments that are too large, or that the real one lacks, and can choose the wrong order.", "r²SCAN's large moments on Mn made several metals' volumes over 5% too large in our tests."], "caution": "The crystal's structure or ground state is in some doubt; see the notes after the results.", "structure": {"cell": {"a": 6.956}, "sites": [["Nb", "4a", 0, 0, 0], ["Mn", "16e", 0.6236, 0.6236, 0.6236], ["Rh", "4c", 0.25, 0.25, 0.25]], "relaxed_in": "r²SCAN", "starting_structure": "a calculated one from the Alexandria database"}, "ground_state": {"method": "r²SCAN", "program": "dft", "energy_above_hull_meV_per_atom": 194, "magnetic_order": "antiferromagnetic"}, "notes_on_the_results": {"notes": ["The anisotropy is not settled, since the spins' response to spin–orbit coupling comes out unstable. An unstable response may be the method's fault, or the calculated collinear order may be no minimum.", "The remaining notes are on the crystal's structure and ground state.", "In its magnetic order, a distortion strains the crystal by up to 1.6% and shifts atoms by up to 0.05 Å, which is averaged out in the structure that is given."]}, "run_times": {"this_calculation": ["r²SCAN single point with force-theorem magnetic anisotropy, stopped by an error, 3 runs (12 atoms, 216 k-points, spin-polarised): 28 to 91 s each on 16 vCPUs, summing to 2.6 min."]}}